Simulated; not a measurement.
{"formula": "BaNdMn2O5", "space_group": "P4/mmm", "property": "electric field gradients and quadrupole couplings", "method": {"name": "r²SCAN+U (U = 1.7 eV on Mn)", "program": "our DFT code", "known_error": "In our tests on 74 crystals, none a known magnet or with a U, 83 quadrupole couplings lay typically 10% from the measured ones, but small ones can be far off, and in four salts with nearly degenerate d orbitals Fe's Mössbauer splittings were mostly 1.6 to 3 times too large."}, "notes": ["The gradients are for atoms at rest. Vzz is the tensor's principal value of largest size. A coupling is the size of eQVzz/h, for the isotope's tabulated quadrupole moment Q (Stone, IAEA, INDC(NDS)-0833, 2021). A site's number counts its element's sites in the structure's order.", "The gradients are those of the magnetic state, whose order, uneven filling of the orbitals or slight distortion can give a site a gradient or an asymmetry that the structure's symmetry forbids. Where it makes a site's atoms differ, the largest is given. An NQR line leaves out the hyperfine field of that order, which would split it.", "In our tests on five metals of lanthanides with 4f in the core, each relaxed in both codes, our DFT code's and VASP's gradients at atoms other than the lanthanide and Pt differed by up to a quarter, and small ones and their asymmetries by more.", "Any hyperfine field from the 4f moments of Nd is left out.", "The remaining notes are on the crystal's structure and ground state.", "Nd is calculated as trivalent, with its 4f electrons held in the core, so their moment and levels are left out. Its PAW file is pslibrary's, regenerated with an added f projector that was set by agreement with VASP.", "r²SCAN+U can choose the wrong magnetic order, or give one to a crystal that really has none."], "caution": "Some of these results are doubtful; see the notes after them.", "structure": {"cell": {"a": 3.981, "c": 7.709}, "sites": [["Ba", "1a", 0, 0, 0], ["Nd", "1b", 0, 0, 0.5], ["Mn", "2h", 0.5, 0.5, 0.2614], ["O", "1c", 0.5, 0.5, 0], ["O", "4i", 0, 0.5, 0.3057]], "relaxed_in": "r²SCAN+U (U = 1.7 eV on Mn)", "starting_structure": "a calculated one from the Materials Project"}, "values": {"sites": {"Ba": {"Vzz_1e21_V_per_m2": 9.13, "asymmetry": 0.0, "isotope": "137Ba", "quadrupole_coupling_size_MHz": 52.1, "highest_NQR_line_MHz": 26.1}, "Nd": {"Vzz_1e21_V_per_m2": null}, "Mn": {"Vzz_1e21_V_per_m2": 0.18, "asymmetry": 0.0, "Vzz_axis": "along c (towards a neighbouring O)", "isotope": "55Mn", "quadrupole_coupling_size_MHz": 1.43, "highest_NQR_line_MHz": 0.428}, "O1": {"Vzz_1e21_V_per_m2": 3.71, "asymmetry": 0.0, "isotope": "17O", "quadrupole_coupling_size_MHz": 2.3, "highest_NQR_line_MHz": 0.69}, "O2": {"Vzz_1e21_V_per_m2": 6.92, "asymmetry": 0.32, "isotope": "17O", "quadrupole_coupling_size_MHz": 4.28, "highest_NQR_line_MHz": 1.26}}}, "ground_state": {"method": "r²SCAN+U", "program": "our DFT code", "energy_above_hull_meV_per_atom": 0, "magnetic_order_without_4f_moments": "antiferromagnetic", "kind_of_order_is_decided_in_this_method": false}, "notes_on_the_results": {"notes": ["In 10²¹ V/m², Vzz comes out as −4.46 (asymmetry 0.00) at Nd. That isn't given as a value, since the 4f electrons are frozen as a round shell, which leaves out their own gradient.", "By Löwdin's projections, Mn's d orbitals hold 5.17 electrons, and dxy + dx²−y² − (dxz + dyz)/2 − dz² is −0.16, with z along the axis of Vzz. These counts move charge from anions to cations, so they compare only between sites with like neighbours, and to about 0.03 electron. A positive imbalance makes Vzz more positive, but uneven p orbitals, which aren't counted, often outweigh it.", "At Ba, O1 and O2, a coarser mesh of k-points may change the gradient by up to a quarter, or by 0.04 × 10²¹ V/m² where it is small.", "The remaining notes are on the crystal's structure and ground state.", "The Mn ions lie on a symmetry axis and, by a rough count from the net moment, may have their d level partly filled, and no run started from a Jahn–Teller distortion that alternates from ion to ion. So r²SCAN+U could have missed a gap that needs such a distortion, or an order of the orbitals or charges.", "The electrons with a U may settle in several states, and this is the lowest that a search found in this cell.", "The crystal comes out as a metal with its U, which suits insulators: a U favours moments, and an order of charges or orbitals that would open a gap can be missed."]}, "run_times": {"this_property": ["Our DFT code, r²SCAN+U single point with electric field gradients, 2 runs (9 atoms, spin-polarised): 33 s (1,536 k-points) and 54 s (3,150 k-points) on 16 vCPUs (AMD EPYC).", "Our DFT code, r²SCAN+U single point (9 atoms, 810 k-points, spin-polarised): 82 s on 4 vCPUs (AMD EPYC).", "Together these used 29 vCPU-minutes."]}}